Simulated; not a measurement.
{"formula": "Y2TeS2", "space_group": "Immm", "property": "Bader charges", "method": {"name": "r²SCAN+rVV10, with Bader's analysis of the density", "program": "our DFT code", "known_error": "In our tests on over 100 crystals, our DFT code's and VASP's mean charges of an element differed by 0.01 e in the median, and by about 0.3 e at most, in perchlorates, where our DFT code's match a calculation with all the electrons."}, "notes": ["A Bader charge is not an oxidation state: in a salt it's usually smaller, and in an alloy it also counts how the atoms share the space.", "Our own script averages the atoms' charges, and gives any maximum of the density on a bond between two like atoms of a non-metal or metalloid to those atoms.", "The values leave out spin–orbit coupling.", "The remaining notes are on the crystal's structure and ground state.", "The gap in r²SCAN+rVV10 is typically 20 to 30% too narrow, by our tests.", "With spin–orbit coupling a gap in r²SCAN+rVV10 is usually too narrow, so it needn't be nearer the real one than the gap without."], "values": {"mean_charges_e": {"Y": 1.99, "Te": -1.26, "S": -1.36}, "mean_basin_volumes_Å3": {"Y": 15.1, "Te": 52.9, "S": 32.8}}, "structure": {"cell": {"a": 4.179, "b": 5.343, "c": 13.375}, "sites": [["Y", "4i", 0, 0, 0.1668], ["Te", "2b", 0, 0.5, 0.5], ["S", "4j", 0.5, 0, 0.2981]], "relaxed_in": "r²SCAN+rVV10", "starting_structure": "a calculated one from the Materials Project"}, "ground_state": {"method": "r²SCAN+rVV10", "program": "our DFT code", "energy_above_hull_meV_per_atom": 15, "magnetic_order": "none"}, "run_times": {"this_property": ["Our DFT code, r²SCAN+rVV10 single point with Bader charges (5 atoms, 240 k-points): 12 s on 4 vCPUs (AMD EPYC)."]}}